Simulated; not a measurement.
{"formula": "Sc4In3Ga", "space_group": "P4/mmm", "property": "magnetic ground state among collinear orders", "method": {"name": "r²SCAN", "program": "dft", "known_error": "On metals with no moment on V to Ni or in an f shell in our tests, it told rightly whether a magnet has a net moment or is an antiferromagnet in 4 of 7, gave moments to 7 of 18 that have no magnetic order, and made weak magnets' moments several times too large. Its competing phases and elements may have used any of our builds. Put on one zero, their energies agreed within 0.13 meV per atom in nine of ten, but about one magnetic run in fifty ended in another state."}, "notes": ["The moments are spins alone, and a site's is that within a sphere whose radius is about 0.4 of its atom's shortest bond.", "A label such as Sc1 counts that element's sites, in the structure's order.", "r²SCAN can give a metal moments that are too large, or that the real one lacks, and can choose the wrong order."], "caution": "Some of these results are doubtful; see the notes after them.", "structure": {"cell": {"a": 3.169, "c": 17.018}, "sites": [["Sc", "2g", 0, 0, 0.1297], ["Sc", "2g", 0, 0, 0.389], ["In", "1c", 0.5, 0.5, 0], ["In", "2h", 0.5, 0.5, 0.2582], ["Ga", "1d", 0.5, 0.5, 0.5]], "relaxed_in": "r²SCAN", "starting_structure": "a calculated one from the Alexandria database"}, "values": {"magnetic_order": "antiferromagnetic", "kind_of_order_is_decided_in_this_method": false, "net_moment_μB_per_formula_unit": 0.0, "site_moments_μB": {"Sc1": [0.41, -0.41], "Sc2": [0.27, -0.27]}, "list_of_orders": [{"order": "the ground state's order (spins opposed in all of the Sc2–Sc2 pairs at 3.78 Å, all of the Sc1–Sc1 pairs at 4.44 Å, all of the Sc1–Sc2 pairs at 4.45 Å and none of the Sc1–Sc1 pairs at 4.47 Å)", "energy_meV_per_magnetic_atom": -3.5}, {"order": "spins opposed in all of the Sc2–Sc2 pairs at 3.78 Å, none of the Sc1–Sc1 pairs at 4.44 Å, all of the Sc1–Sc2 pairs at 4.45 Å and none of the Sc1–Sc1 pairs at 4.47 Å", "energy_meV_per_magnetic_atom": -2.8}, {"order": "spins opposed in all of the Sc2–Sc2 pairs at 3.78 Å, none of the Sc1–Sc1 pairs at 4.44 Å, half of the Sc1–Sc2 pairs at 4.45 Å and none of the Sc1–Sc1 pairs at 4.47 Å", "energy_meV_per_magnetic_atom": -1.8}, {"order": "parallel spins", "energy_meV_per_magnetic_atom": 0}]}, "ground_state": {"method": "r²SCAN", "program": "dft", "energy_above_hull_meV_per_atom": 16}, "notes_on_the_results": {"notes": ["By their coarse meshes of k-points, the list's energies can be several meV off.", "The magnetic order is undecided, since the lowest states are too close to rank with confidence. One of them has a net moment of 1.1 μB per formula unit, and the values are for another. Spins are parallel out to 3.17 Å, and opposed in all of the Sc2–Sc2 pairs at 3.78 Å and in all of the Sc1–Sc2 pairs at 4.41 Å. The spins form alternating (001) layers, 3.8 to 4.4 Å apart.", "This is the lowest state found from 27 collinear starts. The list's distances and energies, per Sc, are from rougher runs with fewer k-points, on the structure relaxed from parallel spins. With the two compared states relaxed and with the full k-points, this state lies 4.2 meV per Sc below parallel spins. The list leaves out further states, from −1.4 up."]}}